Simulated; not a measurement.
{"formula": "Nb2Pd", "space_group": "P4/nmm", "property": "Bader charges", "method": {"name": "r²SCAN, with Bader's analysis of the density", "program": "our DFT code", "known_error": "In our tests on over 100 crystals, our DFT code's and VASP's mean charges of an element differed by 0.01 e in the median, and by about 0.3 e at most, in perchlorates, where our DFT code's match a calculation with all the electrons."}, "notes": ["Sites are numbered by element in the order of the structure's list, and are given only where an element's atoms differ by 0.05 e or more.", "A Bader charge is not an oxidation state: in a salt it's usually smaller, and in an alloy it also counts how the atoms share the space.", "Our own script averages the atoms' charges, and gives any maximum of the density on a bond between two like atoms of a non-metal or metalloid to those atoms.", "Electrons between the atoms, as in an electride, count as an atom's unless the density has a maximum there."], "values": {"mean_charges_e": {"Nb": 0.4, "Pd": -0.79}, "charges_of_unlike_sites_e": {"Nb1": 0.07, "Nb2": 0.72}, "mean_basin_volumes_Å3": {"Nb": 16.6, "Pd": 17.9}}, "structure": {"origin_choice": 2, "cell": {"a": 3.3, "c": 9.364}, "sites": [["Nb", "2c", 0.25, 0.25, 0.0847], ["Nb", "2c", 0.25, 0.25, 0.7343], ["Pd", "2c", 0.25, 0.25, 0.4149]], "relaxed_in": "r²SCAN", "starting_structure": "a calculated one from the Alexandria database"}, "ground_state": {"method": "r²SCAN", "program": "our DFT code", "energy_above_hull_meV_per_atom": 12, "magnetic_order": "none"}, "notes_on_the_results": {"notes": ["The remaining notes are on the crystal's structure and ground state.", "The crystal lies 12 meV per atom above another structure of this formula, one from the Materials Project in space group Fmmm."]}, "run_times": {"this_property": ["Our DFT code, r²SCAN single point with Bader charges (6 atoms, 864 k-points): 17 s on 4 vCPUs (AMD EPYC)."]}}